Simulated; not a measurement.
{"material": "amorphous Fe₅₁B₂₆Co₁₂P₁₁", "nominal_atomic_percent": {"B": 26.0, "Co": 12.0, "Fe": 51.0, "P": 11.0}, "how_its_cells_were_made": "The learned potential PET-OMat-S 1.0 cooled 4 melts of about 100 atoms (starting temperature 2300 to 2500 K) at 63 to 69 K/ps, with its pressure corrected to DFT's, to 45% of their starting temperature, and then to 300 K in a few ps. VASP, in r²SCAN at one k-point, with collinear spin from a ferromagnetic start, then relaxed each glass's atoms and volume at 0 K. So fast a quench leaves more disorder than a real glass has, and the composition may really crystallise or unmix.", "cell": "Number 2 of 4. One cell's values scatter about the glass's.", "atoms_in_the_cell": {"B": 27, "Co": 12, "Fe": 52, "P": 11}, "structure": {"method": "A learned potential's quench, relaxed in r²SCAN by VASP.", "cubic_cell_side_angstrom": 10.032, "positions_angstrom": {"B": [[5.89, 6.78, 6.66], [9.91, 1.37, 4.65], [7.41, 0.06, 0.73], [2.33, 6.89, 0.5], [1.23, 3.98, 2.97], [3.65, 1.85, 3.72], [6.29, 5.43, 5.48], [4.69, 1.42, 9.25], [9.62, 1.4, 8.74], [5.77, 0.58, 1.75], [0.63, 0.27, 1.42], [8.49, 7.2, 2.29], [4.43, 2.71, 6.5], [0.94, 1.74, 6.01], [4.91, 1.77, 5.0], [3.84, 1.91, 7.85], [4.26, 9.51, 1.46], [7.31, 1.7, 6.8], [4.15, 9.26, 6.44], [0.27, 0.92, 3.02], [2.56, 3.68, 0.33], [2.37, 8.88, 6.66], [0.86, 1.12, 9.91], [0.3, 2.41, 7.46], [0.88, 6.24, 9.72], [7.99, 5.62, 2.71], [9.87, 3.84, 1.58]], "Co": [[9.57, 2.84, 3.28], [2.59, 1.95, 9.38], [4.0, 1.48, 1.27], [6.84, 0.99, 4.98], [0.1, 8.35, 6.83], [6.2, 3.32, 5.59], [3.72, 3.68, 4.93], [7.55, 0.71, 8.69], [5.37, 0.9, 6.85], [5.52, 9.81, 9.93], [7.53, 1.02, 2.58], [1.47, 5.05, 1.23]], "Fe": [[0.63, 3.49, 9.35], [7.71, 3.77, 1.95], [7.76, 7.37, 6.14], [4.77, 0.12, 3.51], [6.36, 8.67, 2.25], [9.04, 5.63, 0.88], [0.05, 5.73, 3.27], [3.94, 5.68, 1.31], [3.92, 7.31, 7.34], [5.5, 4.89, 3.53], [1.34, 0.42, 7.75], [5.52, 2.46, 3.09], [4.39, 3.55, 9.57], [9.69, 9.47, 9.63], [5.68, 8.53, 5.3], [1.72, 2.26, 4.14], [6.05, 2.8, 8.06], [6.9, 4.47, 9.6], [9.0, 1.76, 0.77], [2.26, 3.12, 7.08], [9.03, 9.32, 2.22], [6.46, 2.09, 0.39], [9.17, 0.67, 6.65], [9.25, 7.2, 8.89], [1.66, 7.04, 5.59], [0.83, 5.62, 7.53], [3.58, 9.81, 8.28], [4.08, 7.87, 9.82], [4.98, 4.87, 7.21], [3.08, 7.99, 2.07], [1.01, 9.73, 4.99], [1.72, 7.88, 8.6], [6.9, 6.94, 3.85], [8.44, 2.92, 8.16], [2.63, 5.71, 3.56], [3.3, 3.59, 2.44], [8.1, 4.88, 4.61], [0.52, 7.73, 1.24], [0.92, 4.31, 5.13], [6.45, 6.23, 1.35], [5.89, 8.78, 7.74], [2.42, 0.23, 2.86], [7.57, 5.02, 7.04], [6.84, 6.81, 8.72], [8.89, 2.87, 5.8], [3.33, 8.51, 4.65], [3.07, 0.95, 5.74], [2.34, 9.69, 0.3], [9.38, 7.85, 4.18], [2.73, 5.38, 8.97], [1.41, 2.32, 1.56], [4.46, 6.32, 5.15]], "P": [[2.82, 5.28, 6.39], [8.99, 4.98, 8.82], [7.54, 2.77, 3.94], [9.59, 6.15, 5.72], [8.18, 8.86, 7.78], [1.43, 7.92, 3.46], [5.5, 3.97, 1.42], [4.77, 7.08, 3.02], [7.62, 9.23, 4.16], [4.97, 5.83, 9.33], [7.9, 7.98, 0.54]]}}, "density": {"method": "The volume that VASP's r²SCAN gave after the learned potential's quench.", "known_error": "Against 31 measured amorphous metals it was 3% high on average, and its root-mean-square error in a change was 9%.", "g_per_cm3": 6.98}}